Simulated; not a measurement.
{"formula": "ZnSnP2", "space_group": "I-42d", "property": "barrier to an ion's migration", "of": {"ion": "Zn", "charge": 2, "mechanism": "vacancy", "path": "the easiest"}, "method": {"name": "r²SCAN in a supercell, on paths from nudged elastic bands in the learned potential PET-MAD", "program": "The DFT code, with UPET 0.3.1 and ASE 3.30 for the paths", "known_error": "For doubly charged ions in crystals without moments we have compared only four barriers with measurements, which plain r²SCAN missed by 0.1 to 0.3 eV, three of them too low."}, "notes": ["The barrier is the least energy, above the lowest form of one isolated vacancy, at which the hops that were found join into an endless path. The energy to make the vacancy, its binding to other defects, and zero-point motion are left out.", "The supercell has 64 atoms and repeats every 11.3 Å, with the crystal's lattice held. The vacancy is made by removing Zn²⁺, against a uniform background charge, so no polaron goes with it.", "The potential's own values and the size corrections come from structures that the learned potential PET-MAD relaxed and DFT didn't. The potential was trained on r²SCAN, and has no notion of charge.", "Each energy has its own size correction, for the strain between the defect and its periodic copies, which the potential finds in a cell of 320 atoms. By a sum over point charges, the charge's interaction with its copies makes the barrier too high by about 0.6 eV divided by the static permittivity, which wasn't calculated.", "Fixed settings of the search for hops, unless a run says otherwise: BFGS relaxes the defect's forms to 0.015 eV/Å or for 150 steps, whichever comes first. A band starts with 5 to 9 images between its ends, and has springs of 1 eV/Å² and the improved tangent. FIRE moves it to 0.3 eV/Å or for 25 steps, and then, with its top image climbing and looser limits for the others, to 0.04 eV/Å or for 80 steps. A band that passes a resting place is split there. A top image that hasn't settled is then moved on its own, by BFGS. A hop is given up if its ends relax to other places, if over 0.12 eV/Å is left on its top image, or if an atom jumps over 2.2 Å between images. In a larger cell BFGS relaxes each form and saddle to 0.01 eV/Å or for 110 steps, with a saddle kept from moving along its band. Any band still running 120 minutes into the search is stopped, and so is any relaxation at 180 minutes.", "Fixed settings of DFT's correction of a hop: it takes up to 10 quasi-Newton steps, which start from the potential's force constants and move no atom over 0.2 Å. They end once the next is predicted to change the energy by under 0.02 eV, or 0.06 after the last that is allowed, and that change is added. A saddle whose first forces reach 0.15 eV/Å (rms) is also tested by a step off it, if any step is left.", "The values leave out spin–orbit coupling.", "The remaining notes are on the crystal's structure and ground state.", "The gap in r²SCAN is typically 20 to 30% too narrow, by our tests."], "caution": "Some of these results are doubtful; see the notes after them.", "structure": {"cell": {"a": 5.651, "c": 11.324}, "sites": [["Zn", "4a", 0, 0, 0], ["Sn", "4b", 0, 0, 0.5], ["P", "8d", 0.2283, 0.25, 0.125]], "relaxed_in": "r²SCAN", "starting_structure": "a calculated one from the Materials Project"}, "values": {"barrier_eV": 1.82, "path_crosses_the_crystal": "in all three directions", "hops_calculated_in_DFT": [{"between": "two Zn sites", "length_Å": 4.0, "direction": "along ⟨201⟩", "saddle_above_the_lowest_form_eV": 1.82}], "neighbours_of_the_moving_ion": {"at_the_limiting_saddle": "3 P at 2.27 to 2.65 Å, 2 more P at 2.84 to 2.89 Å and 2 Sn at 3.22 to 3.26 Å", "nearest_other_atom_there": "P at 3.89 Å", "nearest_P_there_had_they_not_moved": "1.84 to 2.85 Å", "nearest_P_when_it_is_on_its_lattice_site": "4 at 2.38 Å"}, "size_correction_in_the_barrier_eV": 0.02, "by_the_learned_potential_alone": {"barrier_eV": 1.76, "energies_along_the_limiting_hop_without_size_correction_eV": [0.0, 0.55, 1.38, 1.73, 1.61, 1.2, 0.69, 0.22, 0.0], "limiting_hop_bows_by_Å": 0.6}}, "ground_state": {"method": "r²SCAN", "program": "dft", "energy_above_hull_meV_per_atom": 0, "magnetic_order": "none"}, "notes_on_the_results": {"notes": ["On the potential's vacancy and saddle, r²SCAN found forces of 0.16 eV/Å (rms). Relaxing them in r²SCAN moved atoms by up to 0.36 Å. That took 1 step for the vacancy and 3 steps for the saddle.", "In the supercell the potential has 1.73 eV for the saddle that limits its own easiest path, and on the same structures, with no atom moved, a second potential, PET-OMat, has 1.49 eV.", "The search follows a limited number of forms and hops, and can miss a lower path. Of 2 candidate hops, 1 was followed to a saddle."]}, "run_times": {"this_property": ["The learned potential PET-MAD, relaxations and nudged elastic bands for a vacancy's hops (63 atoms, at least 1 path, minima and saddles relaxed again with 319 atoms): 1.7 min on 16 vCPUs (AMD EPYC).", "The learned potential PET-MAD, finite-difference Hessian to precondition DFT's steps, 2 runs (63 atoms): 39 s each on 4 vCPUs (Intel Xeon).", "r²SCAN single point, 7 runs (63 atoms, 1 k-point, charged cell): 34 to 50 s each on 4 vCPUs (AMD EPYC), summing to 4.8 min.", "Together these used 52 vCPU-minutes."]}}